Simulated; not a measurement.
{"formula": "BaCuScTe3", "space_group": "P2_1/m", "property": "relaxed structure and formation energy", "method": {"name": "r²SCAN+rVV10", "program": "dft"}, "notes": ["The values with spin–orbit coupling rest on a further run, with no atom moved. All the others leave it out.", "The hull is built from a list of measured and predicted phases of these elements, in the same method. Most of those were relaxed by a learned potential and then loosely by DFT, which in a few left the potential's cell as it was.", "In our tests the cohesive energies of 22 transition metals missed by 0.4 eV per atom on average, and a compound carries its elements' errors in proportion.", "A label such as Te1 counts that element's sites, in the structure's order.", "The formation energy is relative to bcc Ba, fcc Cu, hcp Sc (ferromagnetic in r²SCAN+rVV10, unlike the real metal; the moments lower that metal by about 40 meV per Sc atom) and trigonal Te.", "r²SCAN+rVV10 puts Cu's and Ag's filled d levels too high, so such a compound's gap is typically 0.6 to 1.1 eV too narrow, and can close."], "caution": "Some of these results are doubtful; see the notes after them.", "values": {"formation_energy_eV_per_atom": -1.349, "energy_above_hull_meV_per_atom": 19, "cohesive_energy_eV_per_atom": 4.36, "band_gap_eV": 0.33, "gap_is_direct": true, "least_direct_gap_eV": 0.33, "density_g_per_cm3": 5.76, "volume_Å3_per_atom": 30.22, "magnetic_order": "none", "formation_energy_with_spin_orbit_eV_per_atom": -1.341, "band_gap_with_spin_orbit_eV": 0.23, "least_direct_gap_with_spin_orbit_eV": 0.23, "dimensions_of_bonding": 3, "is_polar": false, "nearest_neighbours_Å": {"Cu–Te": 2.64, "Sc–Te": 2.88, "Ba–Te": 3.45}, "neighbours": {"Ba": "7 Te (2 at 3.45, 4 at 3.46 and 1 at 3.62 Å)", "Cu": "4 Te (1 at 2.64, 2 at 2.67 and 1 at 2.68 Å) and 2 Cu at 2.77 Å [CuTe₄ tetrahedron, angles 104 to 117°]", "Sc": "6 Te (1 at 2.88, 2 at 2.93 and 3 at 2.95 Å) [ScTe₆ octahedron, angles 86 to 95°]", "Te1": "1 Cu at 2.68 Å, 2 Sc at 2.93 Å and 3 Ba (2 at 3.46 and 1 at 3.62 Å)", "Te2": "3 Cu (1 at 2.64 and 2 at 2.67 Å), 1 Sc at 2.88 Å and 2 Ba at 3.45 Å", "Te3": "3 Sc at 2.95 Å and 2 Ba at 3.46 Å"}, "shortest_distances_of_other_pairs_Å": {"Cu–Sc": 3.63, "Ba–Cu": 3.68}, "lowest_mixture_of_other_formulas": [{"formula": "BaSc2Te4", "space_group": "Pnma", "share_of_atoms": 0.583, "formation_energy_eV_per_atom": -1.666, "structure_is_from": "the Materials Project"}, {"formula": "Cu7Te4", "space_group": "P-3m1", "share_of_atoms": 0.229, "formation_energy_eV_per_atom": -0.071, "structure_is_from": "OQMD"}, {"formula": "BaTe", "space_group": "Fm-3m", "share_of_atoms": 0.167, "formation_energy_eV_per_atom": -2.114, "structure_is_from": "the Materials Project"}, {"formula": "Cu", "share_of_atoms": 0.021}], "energy_above_that_mixture_meV_per_atom": -9}, "structure": {"cell": {"a": 9.044, "b": 4.304, "c": 9.706, "beta": 106.3}, "sites": [["Ba", "2e", 0.3017, 0.25, 0.248], ["Cu", "2e", 0.4276, 0.25, 0.9193], ["Sc", "2e", 0.8244, 0.25, 0.3457], ["Te", "2e", 0.3888, 0.25, 0.6352], ["Te", "2e", 0.7284, 0.25, 0.0362], ["Te", "2e", 0.9548, 0.25, 0.6603]], "relaxed_in": "r²SCAN+rVV10", "before_relaxation": {"source": "a calculated one from the Open Quantum Materials Database", "space_group": "P2_1/m", "cell": {"a": 8.473, "b": 4.31, "c": 10.543, "beta": 108.39}, "sites": [["Ba", "2e", 0.2472, 0.25, 0.2046], ["Cu", "2e", 0.4222, 0.25, 0.9052], ["Sc", "2e", 0.8056, 0.25, 0.3421], ["Te", "2e", 0.4261, 0.25, 0.6535], ["Te", "2e", 0.7479, 0.25, 0.0556], ["Te", "2e", 0.9462, 0.25, 0.6358]]}}, "notes_on_the_results": {"notes": ["DFT reaches this structure both by itself and after a learned potential has taken the relaxation's first steps. No distortion of lower symmetry was looked for, except any that an order of spins or orbitals brings, so the crystal may be unstable against one.", "With a gap as narrow as this crystal's, r²SCAN+rVV10 can put the wrong valley lowest, as it does in Ge.", "The crystal's relaxation moved far from the starting structure.", "Through its 7 Te, Ba shares faces with 2 Ba, edges with 2 Ba, 3 Cu and 4 Sc, and corners with 3 Cu and 6 Sc. Through its 4 Te, Cu shares edges with 3 Ba, 2 Cu and 2 Sc, and corners with 3 Ba, 2 Cu (Cu–Te–Cu 107°) and 1 Sc. Through its 6 Te, Sc shares edges with 4 Ba, 2 Cu and 4 Sc, and corners with 6 Ba and 1 Cu.", "The crystal lies 19 meV per atom above another structure of this formula, one from OQMD in space group Cmcm. That structure has a formation energy of −1.368 eV per atom and 28.9 Å³ per atom, and is listed with 12 atoms in its primitive cell. On its own mesh of k-points, that structure's gap is 0.4 eV in r²SCAN+rVV10 (a full calculation, which looks between those k-points, may find it up to 1 eV narrower, or closed).", "No moments survive from a start with parallel spins.", "The band gap is direct, at Γ.", "Spin–orbit coupling changes the gap by at most a third, and on average narrows the direct gaps by under a third of the least one, so the bands are taken not to be inverted by it."], "on_the_method": {"known_error": "On compounds with a large volume per atom in our tests, it missed measured formation enthalpies by 0.06 eV per atom and volumes by 1.7% on average. Its competing phases and elements may have used any of our builds. Put on one zero, their energies agreed within 0.13 meV per atom in nine of ten, but about one magnetic run in fifty ended in another state."}}, "run_times": {"relaxation_and_ground_state": ["The learned potential PET-MAD, first guess at the structure, which DFT may not use (12 atoms): 16 s on 4 vCPUs (AMD EPYC).", "r²SCAN+rVV10 single point, 5 runs (12 atoms): from 13 s (36 k-points, light settings) to 24 s (24 k-points, spin-polarised) on 4 vCPUs (Intel Xeon), summing to 96 s.", "r²SCAN+rVV10 single point, 3 runs (12 atoms): from 11 s to 18 s (both of those: 128 k-points) on 16 vCPUs (Intel Xeon), summing to 44 s.", "r²SCAN+rVV10 relaxation, 3 runs (12 atoms): from 9 s (24 k-points, 2 steps) to 17 s (48 k-points, 5 steps) on 16 vCPUs (Intel Xeon), summing to 39 s.", "r²SCAN+rVV10 single point with band energies, 2 runs (12 atoms, 72 k-points): 11 s (bands at 20 k-points) and 31 s (bands at 135 k-points) on 16 vCPUs (Intel Xeon).", "r²SCAN+rVV10+SOC single point with band energies, 2 runs (12 atoms, 36 k-points): 25 s (with a search for the band edges over many further k-points) and 44 s (bands at 12 k-points) on 16 vCPUs (Intel Xeon).", "Together these used 59 vCPU-minutes."]}}